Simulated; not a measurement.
{"title": "On fluorinated bixbyite Y₂O₃(111), with 3.1 F per nm², one Y atom takes 3 acac in exchange for the surface's halide", "sort": "ligand exchange", "process": "A model of a step in thermal atomic layer etching. Materials and reagents are varied systematically, so this pair needn't be a known or workable etch.", "surface": "fluorinated bixbyite Y₂O₃(111), with 3.1 F per nm². The reacting atom is one of the top Y atoms, chosen for its bonds to F. It starts with 3 O and 3 F as neighbours, of which no F is terminal.", "notation": "Each energy is that of its equation's right side less the left, so it's negative where energy is released. What isn't in square brackets is a gas. acac is acetylacetonate.", "series": [{"series": "On fluorides and fluorinated surfaces, a metal atom takes 3 acac in exchange for the surface's halide", "what_changes": "the surface", "here": "fluorinated bixbyite Y₂O₃(111), with 3.1 F per nm²"}, {"series": "On fluorinated bixbyite Y₂O₃(111), with 3.1 F per nm², one Y atom takes 3 of an anionic ligand in exchange for the surface's halide", "what_changes": "the ligand", "here": "acac"}, {"series": "On fluorinated bixbyite Y₂O₃(111), with 3.1 F per nm², one Y atom takes one acac after another", "what_changes": "their number", "here": 3}, {"series": "On fluorides and fluorinated surfaces, a metal atom takes as many acac as its valence", "what_changes": "the surface", "here": "fluorinated bixbyite Y₂O₃(111), with 3.1 F per nm²"}], "method": {"slab": "The slab was cut from the bulk crystal, with 3 trilayers, of which the lowest is held. Some of the top layer's O were each exchanged for two F, at places that were sought with the learned potential PET-MAD and ranked in r²SCAN+rVV10. Its back has the same ending, which is held too. For this record DFT relaxed all but the 43 held atoms of the slab's 126 (Y₄₈O₆₆F₁₂), in a periodic cell of 14.97 by 14.97 Å at 120° (1.94 nm²) that is 27.5 Å high.", "dft": "Plane-wave PAW DFT in our DFT code, with a cutoff of 570 eV (around which the plane waves fade out), the Γ point alone, Gaussian smearing of 0.02 eV and a dipole correction. Each gas is one molecule in a box, at the same cutoff. Structures were converged on r²SCAN+rVV10's own forces, to 0.03 eV/Å unless a doubt says otherwise, by our optimiser, in which a learned potential only chooses the next point. Each energy is then a single point with a search for lower electronic states, magnetic ones included. The values in HSE06-D3(BJ), rev-vdW-DF2, RPBE and ωB97M-V are such single points on r²SCAN+rVV10's structures, and not those methods' own minima or saddles. RPBE has no dispersion term, so can put a state that dispersion binds, as it does a large adsorbed molecule, far too high.", "search": "Each changed surface was searched with the potential PET-MAD-S 1.6, learned from r²SCAN without spin, with D3(BJ) added, in 432 to 528 relaxations from random starts, short hot dynamics, ligands placed anew and hops of anions. Only forms in which every ligand is whole and bonded to the reacting atom, and no other metal atom has moved by over 1.6 Å, were counted. Those counts include a deeper search, from new starts and with more moves of anions, for the surface with 2 acac on its Y atom and 2 F fewer, the surface with 3 acac on its Y atom and 3 F fewer and the surface without its Y atom and 3 F. The vacancy was also searched without the limit on moves, which found nothing over 0.1 eV below the given form. More starts were then made from these states' forms and their relatives' (with other ligands, or more or fewer, on this slab or a like one), and most were first relaxed and ranked with a second learned potential. Such a start led DFT to the given form of [the surface with 2 acac on its Y atom and 2 F fewer], [the surface with 3 acac on its Y atom and 3 F fewer] and [the surface without its Y atom and 3 F]. This record's counts and times leave out that ranking, and the starts that weren't kept. Molecules' shapes and spins were searched with the learned potential OrbMol-v2. DFT relaxed the lowest one or few of each, and its own lowest is given. A lower form may exist."}, "known_errors": ["This sort missed our check against the temperatures at which chlorosilanes and TiCl₄ begin to etch fluoride powders, which tests only an order. Over 17 cases, the energy of an atom's whole removal from one flat face in r²SCAN+rVV10 put 28 of 38 like pairs (74%) in the measured order, where the mark was 75% and chance gives 50%. Those cases rest on seven slabs, and no other ligand or sort of surface was tested.", "A search with twice the effort and another seed led DFT to a form of one of the changed surfaces over 0.1 eV lower in 11 of 46 repeated cases (by up to 1.33 eV). Those repeats were made without any deeper search. On halides, slabs with 1.5 to 2.1 times the atoms changed 12 cases' energies by 0.076 eV on average (2.1% of their mean size), and by at most 0.22. VASP, on the same structures and where it found the same total moments, changed 26 cases' energies by 0.035 eV on average (1.3% of their mean size), and by at most 0.18. A finer k-mesh changed 24 cases' energies by 0.007 eV on average (0.2% of their mean size), and by at most 0.08.", "With two or more ligands on the atom, one search alone can miss a far lower form. ", "Molecules and crystals passed our check of the changes between like cases, against measured or tabulated enthalpies, which include the vibrations that these energies lack. r²SCAN+rVV10's mean errors, with their shares of the enthalpies' mean size, were 0.17 eV (5%) for 19 sublimations of halides, 0.10 eV (9%) for 13 gaseous dimers and adducts, 0.31 eV (33%) for 9 gas reactions that each exchange two to four F for Cl (half of it from InF₃ alone) and 0.33 eV (35%) for 4 reactions that form gaseous acetylacetonates. In the first two groups its values mostly lie above the enthalpies. On r²SCAN+rVV10's structures the four shares were 4, 8, 50 and 52% in HSE06-D3(BJ); 11, 10, 39 and 46% in rev-vdW-DF2; 43, 42, 41 and 53% in RPBE; 4, 5, 35 and 24% in ωB97M-V.", "Energies are electronic ones, extrapolated to no smearing, with no zero-point, thermal or entropy terms and no spin–orbit coupling. They hold for this slab and coverage, and the slab's size wasn't varied for this case.", "These are differences between minima. No barrier was calculated, nor any decomposition of the ligands, and each gas is the one written molecule, though some would condense or form larger ones."], "values": [{"quantity": "energy to take up the last ligand from its acid", "definition": "[the surface with 2 acac on its Y atom and 2 F fewer] + Hacac → [the surface with 3 acac on its Y atom and 3 F fewer] + HF", "eV": {"r²SCAN+rVV10": 0.5, "HSE06-D3(BJ)": 0.4, "rev-vdW-DF2": 0.6, "RPBE": 1.59, "ωB97M-V": 0.38}, "agreement": "The 4 methods with dispersion agree on the sign, and span 0.22 eV, or 44% of r²SCAN+rVV10's value. RPBE, without dispersion, has the same sign as r²SCAN+rVV10."}, {"quantity": "energy for the atom to leave with its ligands", "definition": "[the surface with 3 acac on its Y atom and 3 F fewer] → [the surface without its Y atom and 3 F] + Y(acac)₃", "eV": {"r²SCAN+rVV10": 6.21, "HSE06-D3(BJ)": 6.36, "rev-vdW-DF2": 5.31, "RPBE": 1.4, "ωB97M-V": 6.57}, "agreement": "The 4 methods with dispersion agree on the sign, and span 1.26 eV, or 20% of r²SCAN+rVV10's value. RPBE, without dispersion, has the same sign as r²SCAN+rVV10."}, {"quantity": "energy for the atom to leave as its plain halide", "definition": "[the starting surface] → [the surface without its Y atom and 3 F] + YF₃", "eV": {"r²SCAN+rVV10": 8.57, "HSE06-D3(BJ)": 8.31, "rev-vdW-DF2": 7.67, "RPBE": 5.84, "ωB97M-V": 8.84}, "agreement": "The 4 methods with dispersion agree on the sign, and span 1.17 eV, or 14% of r²SCAN+rVV10's value. RPBE, without dispersion, has the same sign as r²SCAN+rVV10."}, {"quantity": "energy of the whole removal from this site", "definition": "[the starting surface] + 3 Hacac → [the surface without its Y atom and 3 F] + Y(acac)₃ + 3 HF", "eV": {"r²SCAN+rVV10": 7.19, "HSE06-D3(BJ)": 6.86, "rev-vdW-DF2": 6.54, "RPBE": 5.21, "ωB97M-V": 7.21}, "agreement": "The 4 methods with dispersion agree on the sign, and span 0.67 eV, or 9% of r²SCAN+rVV10's value. RPBE, without dispersion, has the same sign as r²SCAN+rVV10."}, {"quantity": "energy to take up the last ligand from another reagent", "definition": "[the surface with 2 acac on its Y atom and 2 F fewer] + Sn(acac)₂ → [the surface with 3 acac on its Y atom and 3 F fewer] + SnF(acac)", "eV": {"r²SCAN+rVV10": 0.28, "HSE06-D3(BJ)": 0.17, "rev-vdW-DF2": 0.34, "RPBE": 1.03, "ωB97M-V": 0.23}, "agreement": "The 4 methods with dispersion agree on the sign, and span 0.17 eV, or 61% of r²SCAN+rVV10's value. RPBE, without dispersion, has the same sign as r²SCAN+rVV10."}, {"quantity": "energy of the whole removal from this site by that reagent", "definition": "[the starting surface] + 3 Sn(acac)₂ → [the surface without its Y atom and 3 F] + Y(acac)₃ + 3 SnF(acac)", "eV": {"r²SCAN+rVV10": 6.5, "HSE06-D3(BJ)": 6.18, "rev-vdW-DF2": 5.76, "RPBE": 3.51, "ωB97M-V": 6.77}, "agreement": "The 4 methods with dispersion agree on the sign, and span 1.01 eV, or 16% of r²SCAN+rVV10's value. RPBE, without dispersion, has the same sign as r²SCAN+rVV10."}], "notes": ["In the search for the surface with 2 acac on its Y atom and 2 F fewer, the learned potential met a form 0.56 eV below the given one, in which a ligand was no longer bonded to the reacting atom, and which DFT didn't calculate. That form was passed over, so the state may be metastable.", "With 2 acac, 1 of the surface's own F has gone to a new site, and that state's energy includes this, on which the methods can differ much.", "In the search for the surface with 3 acac on its Y atom and 3 F fewer, the learned potential met a form 0.72 eV below the given one, in which a ligand was no longer bonded to the reacting atom, and which DFT didn't calculate. That form was passed over, so the state may be metastable.", "With 3 acac, 1 of the surface's own F has gone to a new site, and that state's energy includes this, on which the methods can differ much."], "states": {"about": "All of these are r²SCAN+rVV10's, unless a key names another method. An atom's number is its place in the cell, and a bonded neighbour is any atom within about 1.3 times the sum of the covalent radii. A slab's gap and edges are those of the whole thin slab at its k-points, surface states and underside included, so they aren't the material's own. Where a molecule has no bound empty level, its LUMO is a state of its box. The dipole is the whole cell's, and is positive where its positive end is on top. Numbers differ from state to state. Positions are those of the reacting atom, its ligands and their bonded neighbours, or of the atoms around a vacancy, with the vacuum along +z.", "each": [{"state": "the starting surface", "formula": "Y₄₈O₆₆F₁₂", "bonded_neighbours_Å": {"Y102": "O86 2.19, O85 2.19, O84 2.19, F121 2.33, F123 2.33, F122 2.33"}, "bonds_that_tie_it_to_the_surface_Å": {"Y102": [2.19, 2.19, 2.19, 2.33, 2.33, 2.33]}, "bader_charges_e": {"Y102": 2.26}, "gap_eV": {"r²SCAN+rVV10": 4.25, "HSE06-D3(BJ)": 5.17}, "band_edges_from_the_vacuum_eV": {"r²SCAN+rVV10": {"highest_filled": -6.06, "lowest_empty": -1.8}, "HSE06-D3(BJ)": {"highest_filled": -6.75, "lowest_empty": -1.59}}, "dipole_e_Å": 0.07, "positions_Å": "O84 9.13 14.06 12.33; O85 7.61 10.98 12.33; O86 5.71 13.84 12.33; Y102 7.48 12.96 13.26; F121 7.43 14.99 14.40; F122 9.27 11.99 14.40; F123 5.75 11.90 14.40"}, {"state": "the surface with 2 acac on its Y atom and 2 F fewer", "formula": "Y₄₈C₁₀H₁₄O₇₀F₁₀", "other_starts_relaxed_by_dft_lie_higher_by_eV": [0.03, 0.21, 0.23, 0.23, 0.24], "bonded_neighbours_Å": {"Y102": "O84 2.14, O86 2.16, O85 2.16, O139 2.47, O131 2.72, F121 2.33"}, "bonds_that_tie_it_to_the_surface_Å": {"Y102": [2.14, 2.16, 2.16, 2.33]}, "ligands'_bonds_to_metal_atoms_Å": ["acac: O125–Y109 2.35, O131–Y99 2.70, O131–Y102 2.72, O131–Y109 2.43", "acac: O139–Y100 2.62, O139–Y102 2.47, O139–Y110 2.67, O145–Y110 2.29"], "rise_from_its_starting_place_Å": 0.05, "bader_charges_e": {"Y102": 2.21, "O125": -1.29, "O131": -1.33, "O139": -1.34, "O145": -1.26, "sum over the ligands": -1.68}, "gap_eV": {"r²SCAN+rVV10": 2.61, "HSE06-D3(BJ)": 3.66}, "dipole_e_Å": 0.91}, {"state": "the surface with 3 acac on its Y atom and 3 F fewer", "formula": "Y₄₈C₁₅H₂₁O₇₂F₉", "other_starts_relaxed_by_dft_lie_higher_by_eV": [0.1, 0.11, 0.46], "bonded_neighbours_Å": {"Y102": "O84 2.13, O85 2.14, O86 2.16, O158 2.53, O144 2.56, O130 2.65"}, "bonds_that_tie_it_to_the_surface_Å": {"Y102": [2.13, 2.14, 2.16]}, "ligands'_bonds_to_metal_atoms_Å": ["acac: O124–Y109 2.34, O130–Y99 2.65, O130–Y102 2.65, O130–Y109 2.47", "acac: O138–Y110 2.30, O144–Y100 2.65, O144–Y102 2.56, O144–Y110 2.54", "acac: O152–Y111 2.29, O158–Y101 2.64, O158–Y102 2.53, O158–Y111 2.63"], "rise_from_its_starting_place_Å": 0.12, "bader_charges_e": {"Y102": 2.19, "O124": -1.29, "O130": -1.33, "O138": -1.26, "O144": -1.34, "O152": -1.26, "O158": -1.33, "sum over the ligands": -2.53}, "gap_eV": {"r²SCAN+rVV10": 2.46, "HSE06-D3(BJ)": 3.5}, "band_edges_from_the_vacuum_eV": {"r²SCAN+rVV10": {"highest_filled": -4.98, "lowest_empty": -2.51}, "HSE06-D3(BJ)": {"highest_filled": -5.64, "lowest_empty": -2.14}}, "dipole_e_Å": 1.19, "positions_Å": "O84 9.10 14.00 12.43; O85 7.55 11.05 12.43; O86 5.80 13.84 12.38; Y99 5.50 9.81 13.14; Y100 11.14 12.83 13.15; Y101 5.75 16.22 13.16; Y102 7.50 12.96 13.38; Y109 3.86 13.18 13.41; Y110 9.14 9.67 13.59; Y111 9.50 16.05 13.60; O124 2.52 12.29 15.10; C125 2.76 11.55 16.09; C126 1.57 11.00 16.83; C127 4.05 11.17 16.54; C128 5.29 11.35 15.92; C129 6.50 10.78 16.58; O130 5.49 11.91 14.76; H131 1.83 10.52 17.77; H132 1.07 10.26 16.19; H133 0.85 11.81 17.00; H134 4.08 10.60 17.45; H135 7.29 11.54 16.62; H136 6.89 9.95 15.98; H137 6.30 10.42 17.59; O138 9.14 9.14 15.82; C139 9.83 9.60 16.75; C140 10.35 8.64 17.78; C141 10.14 10.98 16.89; C142 9.84 12.02 16.03; C143 10.11 13.41 16.48; O144 9.31 11.89 14.82; H145 9.60 7.87 17.97; H146 10.65 9.12 18.71; H147 11.22 8.15 17.34; H148 10.65 11.27 17.80; H149 10.73 13.96 15.75; H150 10.58 13.44 17.46; H151 9.17 13.96 16.53; O152 9.83 16.32 15.85; C153 9.05 16.69 16.75; C154 9.57 17.69 17.74; C155 7.72 16.21 16.90; C156 7.02 15.37 16.05; C157 5.72 14.82 16.52; O158 7.41 15.03 14.84; H159 9.58 18.66 17.23; H160 10.61 17.45 18.00; H161 8.96 17.77 18.64; H162 7.21 16.48 17.81; H163 5.79 13.73 16.58; H164 4.92 15.06 15.80; H165 5.45 15.20 17.50"}, {"state": "Hacac", "formula": "C₅H₈O₂", "bonded_neighbours_Å": {"H1": "O8 1.03"}, "bader_charges_e": {"H1": 0.65, "O8": -1.2}}, {"state": "HF", "formula": "HF", "bonded_neighbours_Å": {"H1": "F2 0.92"}, "bader_charges_e": {"H1": 0.72, "F2": -0.72}}, {"state": "the surface without its Y atom and 3 F", "formula": "Y₄₇O₆₆F₉", "other_starts_relaxed_by_dft_lie_higher_by_eV": [0.17, 0.38, 0.61], "bonded_neighbours_Å": {"O85": "Y109 2.07, Y61 2.15, Y99 2.30", "O84": "Y110 2.07, Y59 2.15, Y100 2.30", "O86": "Y108 2.07, Y60 2.15, Y101 2.31", "F121": "Y109 2.23, Y100 2.24", "F122": "Y108 2.23, Y99 2.24", "F120": "Y110 2.23, Y101 2.24", "Y110": "O84 2.07, O117 2.23, O88 2.24, O92 2.28, F120 2.23", "Y108": "O86 2.07, O119 2.23, O89 2.23, O90 2.28, F122 2.23"}, "gap_eV": {"r²SCAN+rVV10": 3.64, "HSE06-D3(BJ)": 4.48}, "dipole_e_Å": 0.29, "positions_Å": "O84 9.35 14.15 12.23; O85 7.58 10.74 12.23; O86 5.52 13.98 12.23; Y108 4.05 13.18 13.46; Y110 9.39 15.81 13.46; F120 7.50 15.48 14.60; F121 9.66 11.68 14.60; F122 5.29 11.71 14.60"}, {"state": "Y(acac)₃", "formula": "YC₁₅H₂₁O₆", "bonded_neighbours_Å": {"Y1": "O22 2.24, O36 2.24, O8 2.24, O16 2.24, O2 2.24, O30 2.25"}, "bader_charges_e": {"Y1": 2.34, "O2": -1.27, "O8": -1.27, "O16": -1.27, "O22": -1.27, "O30": -1.27, "O36": -1.28}, "homo_lumo_gap_eV": {"r²SCAN+rVV10": 3.63, "HSE06-D3(BJ)": 4.44}, "positions_Å": "Y1 10.41 11.77 11.81; O2 10.00 11.86 9.60; C3 10.69 12.11 8.57; C4 9.96 12.06 7.26; C5 12.06 12.41 8.58; C6 12.84 12.49 9.75; C7 14.30 12.82 9.64; O8 12.39 12.30 10.92; H9 9.52 11.07 7.14; H10 9.13 12.77 7.29; H11 10.60 12.28 6.41; H12 12.55 12.60 7.63; H13 14.50 13.72 10.22; H14 14.88 12.02 10.09; H15 14.63 12.97 8.61; O16 8.46 10.72 12.21; C17 8.12 9.52 12.46; C18 6.65 9.29 12.65; C19 9.01 8.44 12.56; C20 10.39 8.55 12.38; C21 11.25 7.33 12.52; O22 11.00 9.63 12.11; H23 6.12 9.61 11.75; H24 6.29 9.92 13.47; H25 6.41 8.25 12.86; H26 8.60 7.47 12.78; H27 12.01 7.51 13.28; H28 11.79 7.16 11.58; H29 10.68 6.43 12.77; O30 11.07 12.32 13.88; C31 10.91 13.32 14.66; C32 11.58 13.23 16.00; C33 10.15 14.45 14.33; C34 9.49 14.63 13.11; C35 8.70 15.89 12.87; O36 9.50 13.79 12.16; H37 11.20 12.35 16.53; H38 12.65 13.07 15.85; H39 11.42 14.12 16.61; H40 10.07 15.24 15.07; H41 8.72 16.57 13.73; H42 9.10 16.40 12.00; H43 7.67 15.62 12.64"}, {"state": "YF₃", "formula": "YF₃", "bonded_neighbours_Å": {"Y1": "F2 1.99, F4 1.99, F3 1.99"}, "bader_charges_e": {"Y1": 2.32, "F4": -0.77}}, {"state": "Sn(acac)₂", "formula": "SnC₁₀H₁₄O₄", "bonded_neighbours_Å": {"Sn1": "O8 2.15, O22 2.15, O2 2.26, O16 2.26"}, "bader_charges_e": {"Sn1": 1.45, "O22": -1.25}}, {"state": "SnF(acac)", "formula": "SnC₅H₇O₂F", "bonded_neighbours_Å": {"Sn1": "F2 1.96, O9 2.13, O3 2.13"}, "bader_charges_e": {"Sn1": 1.44, "F2": -0.76, "O9": -1.25}}]}, "run_times": ["r²SCAN+rVV10 relaxation in our DFT code, with the learned potential PET-MAD choosing the steps, 17 runs (122 to 165 atoms): 54 to 1,080 s each on 16 vCPUs (AMD EPYC, AMD EPYC 9755, Intel Xeon, Intel Xeon 6975P-C).", "r²SCAN+rVV10 single point in our DFT code, with a search for lower electronic states, 17 runs (122 to 165 atoms): 121 to 736 s each on 16 vCPUs (AMD EPYC, AMD EPYC 9755, Intel Xeon).", "search for low forms with the learned potential PET-MAD and D3(BJ), 9 runs (122 to 165 atoms): 1,302 to 6,031 s each on 16 vCPUs (AMD EPYC, Intel Xeon).", "search for low forms with the learned potential PET-MAD and D3(BJ) (126 atoms): 2,419 s on 32 vCPUs (AMD EPYC).", "rev-vdW-DF2 single point in our DFT code, with a search for lower electronic states, 4 runs (122 to 165 atoms): 57 to 204 s each on 16 vCPUs (AMD EPYC, AMD EPYC 9755).", "RPBE single point in our DFT code, with a search for lower electronic states, 4 runs (122 to 165 atoms): 89 to 214 s each on 16 vCPUs (AMD EPYC 9755, Intel Xeon).", "HSE06-D3(BJ) single point in our DFT code, with a search for lower electronic states (126 atoms): 28 s on one H200.", "ωB97M-V single point in our DFT code, with a search for lower electronic states (126 atoms): 46 s on one H200.", "HSE06-D3(BJ) single point in our DFT code, with a search for lower electronic states, 3 runs (122 to 165 atoms): 22 to 28 s each on one H100.", "ωB97M-V single point in our DFT code, with a search for lower electronic states, 3 runs (122 to 165 atoms): 58 to 102 s each on one H100.", "search for a molecule's low forms with the learned potential OrbMol-v2, 6 runs (2 to 43 atoms): 13 to 932 s each on 8 vCPUs (AMD EPYC, Intel Xeon).", "r²SCAN+rVV10 relaxation of a molecule in our DFT code, with the learned potential OrbMol-v2 choosing the steps, 6 runs (2 to 43 atoms): 12 to 823 s each on 16 vCPUs (AMD EPYC, Intel Xeon).", "r²SCAN+rVV10 single point of a molecule in our DFT code, with a search for lower electronic states, 4 runs (2 to 16 atoms): 32 to 53 s each on 8 vCPUs (AMD EPYC).", "rev-vdW-DF2 single point of a molecule in our DFT code, with a search for lower electronic states, 4 runs (2 to 16 atoms): 18 to 34 s each on 8 vCPUs (AMD EPYC).", "RPBE single point of a molecule in our DFT code, with a search for lower electronic states, 4 runs (2 to 16 atoms): 9 to 20 s each on 8 vCPUs (AMD EPYC).", "HSE06-D3(BJ) single point of a molecule in our DFT code, with a search for lower electronic states, 4 runs (15 to 43 atoms): 13 to 19 s each on one H200.", "ωB97M-V single point of a molecule in our DFT code, with a search for lower electronic states, 4 runs (15 to 43 atoms): 21 to 37 s each on one H200.", "HSE06-D3(BJ) single point of a molecule in our DFT code, with a search for lower electronic states, 2 runs (2 to 4 atoms): 19 to 25 s each on 8 vCPUs (AMD EPYC).", "ωB97M-V single point of a molecule in our DFT code, with a search for lower electronic states, 2 runs (2 to 4 atoms): 66 to 103 s each on 8 vCPUs (AMD EPYC).", "r²SCAN+rVV10 single point of a molecule in our DFT code, with a search for lower electronic states, 2 runs (29 to 43 atoms): 47 to 105 s each on 16 vCPUs (AMD EPYC).", "rev-vdW-DF2 single point of a molecule in our DFT code, with a search for lower electronic states, 2 runs (29 to 43 atoms): 32 to 101 s each on 16 vCPUs (AMD EPYC, Intel Xeon).", "RPBE single point of a molecule in our DFT code, with a search for lower electronic states, 2 runs (29 to 43 atoms): 17 to 68 s each on 16 vCPUs (AMD EPYC)."]}